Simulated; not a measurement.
{"formula": "C6H15NO4", "space_group": "C2", "property": "relaxed structure and formation energy", "method": {"name": "r²SCAN+rVV10", "program": "dft", "known_error": "On molecular and organic crystals with hydrogen in our tests, none with a Hubbard U, it put 14 formation energies 0.1 eV per atom below their measured enthalpies, and made volumes 5% too small, on average. Its competing phases and elements may have used any of our builds. Put on one zero, their energies agreed within 0.13 meV per atom in nine of ten, but about one magnetic run in fifty ended in another state."}, "notes": ["The hull is built from a list of measured and predicted phases of these elements, in the same method. Most of those were relaxed by a learned potential and then loosely by DFT, which in a few left the potential's cell as it was.", "The formation energy leaves out zero-point energy, which matters with so much hydrogen, and in our tests those of compounds rich in N–H bonds lay 0.06 to 0.19 eV per atom below their measured enthalpies.", "The cohesive energy is relative to free atoms, and not to free molecules.", "An organic compound can lie far above the hull and still keep, since its bonds change only over high barriers.", "The groups are judged by their atoms' distances, and leave out bonds to metals.", "A label such as C1 counts that element's sites, in the structure's order.", "The formation energy is relative to graphite, H₂ molecules, O₂ molecules and N₂ molecules.", "In a crystal of molecules, the gap in r²SCAN+rVV10 was typically 35 to 45% narrower than by G₀W₀ in our tests."], "caution": "Some of these results are doubtful; see the notes after them.", "structure": {"cell": {"a": 9.805, "b": 7.537, "c": 11.068, "beta": 97.02}, "sites": [["C", "4c", 0.0114, -0.0016, 0.137], ["C", "4c", 0.1183, 0.5096, 0.694], ["C", "4c", 0.1597, 0.1287, 0.3723], ["C", "4c", 0.1672, 0.0255, 0.1542], ["C", "4c", 0.1954, 0.085, 0.5068], ["C", "4c", 0.2248, 0, 0.2888], ["H", "4c", 0.048, 0.126, 0.3502], ["H", "4c", 0.0639, 0.6735, 0.1027], ["H", "4c", 0.0741, 0.4257, 0.7596], ["H", "4c", 0.0774, 0.4645, 0.6031], ["H", "4c", 0.0814, 0.645, 0.7042], ["H", "4c", 0.1462, 0.1783, 0.5632], ["H", "4c", 0.1427, 0.3014, 0.146], ["H", "4c", 0.1599, 0.9518, 0.5267], ["H", "4c", 0.1637, 0.2059, 0.0152], ["H", "4c", 0.1916, 0.2647, 0.3547], ["H", "4c", 0.194, 0.8646, 0.3094], ["H", "4c", 0.1943, 0.5908, 0.4635], ["H", "4c", 0.2005, 0.7412, 0.879], ["H", "4c", 0.2149, 0.9294, 0.0986], ["H", "4c", 0.2074, 0.0865, 0.8093], ["O", "4c", 0.0318, 0.8415, 0.8643], ["O", "4c", 0.0626, 0.1356, 0.8701], ["O", "4c", 0.1249, 0.5719, 0.0886], ["O", "4c", 0.1993, 0.5568, 0.2106], ["N", "4c", 0.1967, 0.2047, 0.1073]], "relaxed_in": "r²SCAN+rVV10", "before_relaxation": {"source": "a measured one from the Crystallography Open Database", "space_group": "C2", "cell": {"a": 9.906, "b": 7.645, "c": 11.427, "beta": 98.16}, "sites": [["C", "4c", 0.0118, 0, 0.1361], ["C", "4c", 0.119, 0.5128, 0.6946], ["C", "4c", 0.1617, 0.1331, 0.3663], ["C", "4c", 0.1675, 0.0266, 0.1554], ["C", "4c", 0.1952, 0.09, 0.4977], ["C", "4c", 0.2251, 0.0043, 0.2872], ["H", "4c", 0.0614, 0.1327, 0.3438], ["H", "4c", 0.067, 0.654, 0.107], ["H", "4c", 0.0836, 0.4358, 0.7517], ["H", "4c", 0.0838, 0.4748, 0.6141], ["H", "4c", 0.0898, 0.6332, 0.7063], ["H", "4c", 0.1485, 0.1731, 0.5436], ["H", "4c", 0.148, 0.283, 0.137], ["H", "4c", 0.1648, 0.971, 0.5119], ["H", "4c", 0.1667, 0.207, 0.0311], ["H", "4c", 0.1949, 0.2525, 0.3525], ["H", "4c", 0.1995, 0.884, 0.3107], ["H", "4c", 0.206, 0.5986, 0.478], ["H", "4c", 0.21, 0.73, 0.8815], ["H", "4c", 0.2096, 0.9357, 0.109], ["H", "4c", 0.218, 0.081, 0.8064], ["O", "4c", 0.0303, 0.8458, 0.8636], ["O", "4c", 0.0612, 0.135, 0.875], ["O", "4c", 0.1228, 0.5715, 0.0919], ["O", "4c", 0.204, 0.5573, 0.2093], ["N", "4c", 0.197, 0.2027, 0.1082]]}}, "values": {"formation_energy_eV_per_atom": -0.408, "energy_above_hull_meV_per_atom": 193, "cohesive_energy_eV_per_atom": 4.16, "band_gap_eV": 4.86, "gap_is_direct": false, "least_direct_gap_eV": 4.94, "density_g_per_cm3": 1.35, "volume_Å3_per_atom": 7.81, "magnetic_order": "none", "covalent_groups_of_non_metals_per_formula_unit": {"C6H13NO2": 1, "H2O2": 1}, "dimensions_of_bonding": 0, "is_polar": true, "nearest_neighbours_Å": {"H–O": 0.99, "H–N": 1.02, "C–H": 1.09, "C–O": 1.26}, "neighbours": {"C1": "2 O at 1.26 Å (126° apart) and 1 C at 1.53 Å", "C2 and C5": "3 H at 1.09 Å and 1 C at 1.52 to 1.53 Å", "C3": "2 H at 1.09 and 1.10 Å (106° apart) and 2 C at 1.52 and 1.53 Å (C–C–C 113°)", "C4": "1 H at 1.09 Å, 1 N at 1.49 Å and 2 C at 1.53 and 1.54 Å", "C6": "1 H at 1.10 Å and 3 C (2 at 1.53 and 1 at 1.54 Å)", "H1, H3, H4, H5, H6, H8, H10, H11, H12 and H14": "1 C at 1.09 to 1.10 Å", "H2 and H15": "1 O at 0.99 Å, facing 1 O at 1.64 to 1.68 Å (O–H···O 169 to 176°)", "H7": "1 N at 1.02 Å, facing 1 O at 2.10 Å (N–H···O 132°)", "H9 and H13": "1 N at 1.03 to 1.04 Å, facing 1 O at 1.81 to 1.86 Å (N–H···O 157 to 170°)", "O1 and O2": "1 C at 1.26 Å", "O3 and O4": "1 H at 0.99 Å and 1 O at 1.46 Å", "N": "3 H (1 at 1.02, 1 at 1.03 and 1 at 1.04 Å) and 1 C at 1.49 Å"}, "lowest_mixture_of_other_formulas": [{"formula": "H2O", "space_group": "R-3", "share_of_atoms": 0.346, "formation_energy_eV_per_atom": -1.067, "structure_is_from": "the Materials Project"}, {"formula": "NH3·H2O", "space_group": "Pbca", "share_of_atoms": 0.269, "formation_energy_eV_per_atom": -0.675}, {"formula": "CH4", "space_group": "I-43m", "share_of_atoms": 0.192, "formation_energy_eV_per_atom": -0.258, "structure_is_from": "the Materials Project"}, {"formula": "C", "share_of_atoms": 0.192}], "energy_above_that_mixture_meV_per_atom": 193}, "measured": ["Measured at 173 K: a = 9.906 Å, b = 7.645 Å, c = 11.427 Å and β = 98.16° (Prikhodchenko et al., CrystEngComm, 2011; COD 7205614). The relaxed volume is 5.2% smaller. In the measured cell, the relaxed fractional coordinates put every atom but H within 0.11 Å of its measured place, and every H within 0.24 Å. A measured place of H is often rough, above all where it was found with X-rays, which hardly see H and put it too near the atom that it is bonded to.", "Measured: volume 8.24 Å³/atom (173 K, diffraction)."], "notes_on_the_results": {"notes": ["DFT reaches this structure both by itself and after a learned potential has taken the relaxation's first steps. No distortion of lower symmetry was looked for, except any that an order of spins or orbitals brings, so the crystal may be unstable against one.", "In a separate calculation of its elastic constants at 0 K, a strain lowered the structure's energy, so it came out mechanically unstable. These values are for it undistorted.", "Its volume ends 5% smaller than in the measured structure from which it began. The calculation leaves out thermal and zero-point expansion.", "The strongest bonds, judged by their lengths, form separate C₆H₁₃O₂N and H₂O₂ groups, and the shortest contact between those is H–O at 1.64 Å. Between atoms other than H it is O–O at 2.64 Å.", "Learned potentials relaxed some other structures of this formula and put them higher, and DFT didn't calculate them, so one may still be lower. The nearest is in space group P-3, and is estimated to lie about 40 meV per atom higher.", "The relaxed crystal is itself among the listed phases, and the Materials Project or the COD lists a sample in its space group.", "No moments survive from a start with parallel spins.", "The band gap is indirect, from a point near k = (1, 0.2, −0.5) to the zone-boundary point k = (0, 0, 0.5). The least direct gap lies at the zone-boundary point k = (0, 0, 0.5). Here k is in the reciprocal axes of the conventional cell."]}, "run_times": {"relaxation_and_ground_state": ["The learned potential PET-MAD, first guess at the structure, which DFT may not use (52 atoms): 39 s on 4 vCPUs (AMD EPYC).", "r²SCAN+rVV10 single point, 2 runs (52 atoms, 24 k-points, spin-polarised): 12 to 13 s each on 16 vCPUs (AMD EPYC).", "r²SCAN+rVV10 relaxation, 4 runs (52 atoms): from 17 s (16 k-points, 9 steps) to 25 s (24 k-points, 12 steps) on 16 vCPUs (AMD EPYC), summing to 80 s.", "r²SCAN+rVV10 single point with band energies, 2 runs (52 atoms, 30 k-points): 17 s (bands at 38 k-points) and 22 s (bands at 79 k-points) on 16 vCPUs.", "Together these used 41 vCPU-minutes."]}}